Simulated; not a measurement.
{"formula": "Nb6CrRu5", "space_group": "Cmmm", "property": "Bader charges", "method": {"name": "r²SCAN, with Bader's analysis of the density", "program": "our DFT code", "known_error": "In our tests on over 100 crystals, our DFT code's and VASP's mean charges of an element differed by 0.01 e in the median, and by about 0.3 e at most, in perchlorates, where our DFT code's match a calculation with all the electrons."}, "notes": ["Sites are numbered by element in the order of the structure's list, and are given only where an element's atoms differ by 0.05 e or more.", "A Bader charge is not an oxidation state: in a salt it's usually smaller, and in an alloy it also counts how the atoms share the space.", "Our own script averages the atoms' charges, and gives any maximum of the density on a bond between two like atoms of a non-metal or metalloid to those atoms.", "Electrons between the atoms, as in an electride, count as an atom's unless the density has a maximum there.", "The remaining notes are on the crystal's structure and ground state.", "r²SCAN puts the magnetic metals Cr, Fe and Co too low in energy beside many of their compounds, so one that has been made can seem unstable, most of all where that element is among its competing phases."], "values": {"mean_charges_e": {"Nb": 1.01, "Cr": -0.18, "Ru": -1.18}, "charges_of_unlike_sites_e": {"Nb1": 0.91, "Nb2": 1.06, "Ru1": -1.28, "Ru2": -1.22, "Ru3": -1.09}, "mean_basin_volumes_Å3": {"Nb": 13.6, "Cr": 13.0, "Ru": 18.4}}, "structure": {"cell": {"a": 4.437, "b": 13.393, "c": 6.285}, "sites": [["Nb", "4k", 0, 0, 0.2417], ["Nb", "8n", 0, 0.3395, 0.2461], ["Cr", "2b", 0.5, 0, 0], ["Ru", "2c", 0.5, 0, 0.5], ["Ru", "4i", 0, 0.1715, 0], ["Ru", "4j", 0, 0.1713, 0.5]], "relaxed_in": "r²SCAN", "starting_structure": "a calculated one from the Alexandria database"}, "ground_state": {"method": "r²SCAN", "program": "our DFT code", "energy_above_hull_meV_per_atom": 66, "magnetic_order": "none"}, "run_times": {"this_property": ["Our DFT code, r²SCAN single point with Bader charges (12 atoms, 480 k-points): 76 s on 4 vCPUs (Intel Xeon)."]}}